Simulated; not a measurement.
{"formula": "NiRh2F11", "space_group": "Iba2", "property": "band gap", "method": {"name": "HSE06, without phonons or spin–orbit coupling", "program": "dft", "known_error": "In our tests on 44 magnetic insulators of 3d metals, HSE06 missed the measured gap, mostly an edge of absorption, by 0.7 eV on average, and was usually too wide."}, "notes": ["HSE06's band edges were sought on its k-mesh, at points where the ground state's bands lie at or near their edges, and where its own levels pointed to a narrower gap. So a place that symmetry doesn't fix is usually taken from those bands, and is only rough.", "HSE06 can hold up moments and open a false gap in a compound that is really a metal, as many with one d electron or a mixed valence are.", "An atomic sphere holds only a third to three quarters of a 4d or 5d ion's spin.", "Coordinates of k are in the reciprocal axes of the conventional cell.", "The remaining notes are on the crystal's structure and ground state.", "r²SCAN+U+rVV10 can choose the wrong magnetic order, or give one to a crystal that really has none.", "With a U, an order of the d orbitals can distort a crystal far more than it really does."], "caution": "The crystal's structure or ground state is in some doubt; see the notes after the results.", "structure": {"cell": {"a": 7.462, "b": 10.775, "c": 9.412}, "sites": [["Ni", "4a", 0, 0, 0], ["Rh", "8c", 0.1902, 0.4073, 0.1899], ["F", "4b", 0, 0.5, 0.2904], ["F", "8c", 0.0471, 0.3854, 0.0342], ["F", "8c", 0.1109, 0.2626, 0.2698], ["F", "8c", 0.1201, 0.1617, 0.5786], ["F", "8c", 0.1511, 0.0714, 0.8511], ["F", "8c", 0.2037, 0.0576, 0.1238]], "relaxed_in": "r²SCAN+U+rVV10 (U = 2.4 eV on Ni)", "starting_structure": "a calculated one from the Alexandria database"}, "values": {"band_gap_eV": 0.38, "gap_type": "direct", "valence_top_at": "near k = (0.55, 0, 0)", "conduction_bottom_at": "near k = (0.55, 0, 0)", "least_direct_gap_eV": 0.38, "sizes_of_the_largest_moments_within_atomic_spheres_μB": {"Ni": 1.77, "Rh": 0.79, "F": 0.16}}, "ground_state": {"method": "r²SCAN+U+rVV10", "program": "dft", "energy_above_hull_meV_per_atom": 83, "band_gap_eV": 0.11, "magnetic_order": "ferromagnetic", "kind_of_order_is_decided_in_this_method": false}, "notes_on_the_results": {"notes": ["Both edges belong to the minority spin.", "The valence bands are as high at the zone-boundary point k = (0.5, 0.5, 0), to within 0.01 eV.", "The remaining notes are on the crystal's structure and ground state.", "The crystal's relaxation began in space group Ibam with 28 atoms in the primitive cell, and didn't keep that symmetry.", "The magnetic order is undecided, since an order that lay near or below parallel spins in rougher runs has no final run on this structure.", "The ground state leaves out spin–orbit coupling, which is strong on Rh, and can change or remove the moments, and with them the order and any gap."]}, "run_times": {"this_property": ["HSE06 single point with band energies, 3 runs (28 atoms, 3×3×3 k-mesh, spin-polarised): from 2.5 min to 2.6 min (both of those: bands at 8 k-points) on 16 vCPUs (AMD EPYC), summing to 7.7 min.", "PBEsol+U single point, 5 runs (28 atoms, 2×2×2 k-mesh, spin-polarised): 29 to 44 s each on 4 vCPUs (AMD EPYC), summing to 2.8 min.", "PBEsol+U search for the lowest filling of the orbitals (28 atoms, 2×2×2 k-mesh, spin-polarised, light settings): 3.7 min on 4 vCPUs (AMD EPYC).", "Together these used 2.5 vCPU-hours."]}}